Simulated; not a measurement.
{"property": "formation energy and charge levels of a defect in a 2D semiconductor or insulator", "host": "monolayer ZrS₂ (1T)", "formula": "ZrS2", "defect": "Si on a site of S", "symbol": "Si_S", "series": ["Atoms on a site of S, in monolayer ZrS₂, with what is put in changing", "Monolayers with Si on the site of an anion, with the host changing"], "method": "Plane-wave PAW DFT in our DFT code, on a free-standing monolayer that repeats only in its plane, with no symmetry and no vibrations. r²SCAN+rVV10 made 90 rough relaxations in a cell of 36 sites at one k-point, from different sites, remade bonds, random moves and net spins, and from the lowest neutral shapes among 120 relaxations in the learned potential PET-MAD and in another. r²SCAN+rVV10 relaxed the lowest few at each charge in the main cell of 108 sites at Γ, and HSE06, which has no dispersion here, relaxed the lowest few of those, and each charge's shape at the next. r²SCAN+rVV10 also tried HSE06's lowest. rev-vdW-DF2 relaxed only r²SCAN+rVV10's lowest, or failing that HSE06's. Each of these three functionals has its own lattice, which is held. Forces were brought under 0.025 eV/Å. The charges from −2 to +2 were tried. The screened hybrid is a single point on HSE06's structure. It is r²SCAN with a share of exact exchange that follows the sheet's calculated screening, from 9% at short range to 100% at long range. Spin–orbit coupling is only in the values that name it, which are single points with any moment along the normal. Each listed charge's lowest state in the main cell was tested by our DFT code's search for lower electronic states. A charged cell is corrected to a lone defect by our own form of the dielectric-slab correction (after Komsa and others, Phys. Rev. X 4, 031044), with r²SCAN+rVV10's static polarisabilities and the far atoms' potentials.", "lab_check_and_known_error": "This kind missed its lab check for levels, sites and ionisation energies, and passed it for the type of doping. The levels were measured by tunnelling in Mo and W dichalcogenides on substrates, while these sheets are free, and are themselves uncertain by 0.1 to 0.35 eV. With spin–orbit shifts added, HSE06's one-electron levels missed 21 measured depths by 0.30 eV on average (14% of the gap, against a mark of 10%), mostly by being shallower, and ordered 87% of clearly different pairs rightly. Its charge transition levels missed 12 by 0.29 eV (15%), the screened hybrid's by 0.27 (14%), and both ordered only 55% rightly. HSE06 had the measured type of doping in 24 of 26 cases, and the site, shape or spin in 10 of 14, some of them measured on thicker crystals, and two hosts' ionisation energies missed by 3% on average. Before doubtful measurements were set aside those were 25 of 29, 10 of 15 and, for three hosts, 6%. No formation energy was checked against a measurement. In r²SCAN+rVV10, and mostly in Mo and W dichalcogenides, a cell about twice as large moved formation energies and levels by 0.02 eV on average (under 1% of the mean energy or gap), though a shallow carrier's can move by 0.2. In that functional VASP repeated 49 formation energies to 0.02 eV on average (0.7% of their mean size), and 99 levels to under 0.01 eV (0.3% of the gap). In 59 cases from across this kind, a search with three times the starts found an HSE06 state that was over 0.1 eV lower (4% of a typical gap) at 10 of 195 charges, by up to 0.85 eV, though at none in a Mo or W dichalcogenide.", "definitions": "A defect counts as named while its guests stay near their sites and no other atom leaves its own by most of a bond. Other defects of the same atoms, such as swaps, weren't searched in full. Charge transition levels are thermodynamic, between the lowest shapes and spins found at each charge, and include the weakly screened energy of charging a sheet in vacuum. Of the band gaps, only the screened hybrid's and G₀W₀'s have that energy too, so a level just beyond another method's edge (a negative depth) can be inside a free sheet's gap. The screened hybrid's depths can be a few tenths of an eV too large, as its gap is mostly wider than G₀W₀'s and lacks spin–orbit coupling. A substrate or a dielectric would narrow the gap, and make donors and acceptors shallower. A carrier spreads over the cell if its mean weight on the outer half of the atoms is over 60% of that on all. A charge that is only such a carrier isn't counted, and a method that doesn't hold a charge has no value for its levels. A defect that is positive at mid-gap acts as a donor, and one that is negative as an acceptor, while a neutral one may still be a deep trap. There two charges are given where a level lies within 0.1 eV, and a neutral defect's spread carrier counts as given up. The screening length is 2π times the in-plane polarisability. One-electron levels are Kohn–Sham eigenvalues above that method's valence band, aligned by the far atoms with no charge correction. They're among the ten bands on either side of the last filled one, less those that spread over the cell. Without spin or spin–orbit coupling each holds two electrons. HSE06's solid reservoirs have r²SCAN+rVV10's cells, which are scaled to its own minimum unless they hold layers, chains or molecules. In a limit that is rich in one of the host's elements, the monolayer sets the other's, and no further compound is considered. A method in which the monolayer is unstable against its elements has no such limits. Heights count from the bent sheet, and nearest atoms are in Å from the defect's middle, with z along the normal. Moments are Hirshfeld's. A small v is a vacancy.", "notes": ["Si_S(+2) bends or strains the whole cell, so its energy depends on the cell's size.", "Si_S(0) is counted, in r²SCAN+rVV10 and the runs that start from it, with another shape. There: One Si lies 0.63 Å beyond the sheet's outer plane of atoms, bridging two atoms, with 2 S at 2.29 Å and 1 Zr at 2.76 Å. A site of S is empty, and around it Zr–Zr is 4.04 (×2) and 4.08 Å, against 3.68 Å in the perfect sheet. The sheet bends by 0.4 Å across the cell.", "The charge +3 wasn't tried, and may be stable too.", "In the screened hybrid the charge +1 is stable over less than 0.15 eV, which is within the method's error.", "In the screened hybrid the charge -1 is stable over less than 0.15 eV, which is within the method's error.", "In HSE06 the charge -2 is stable over less than 0.15 eV, which is within the method's error."], "host_values": {"lattice_constants_Å": {"HSE06": [3.678], "r²SCAN+rVV10": [3.678], "rev-vdW-DF2": [3.664]}, "bonds_in_HSE06_Å": {"Zr–S": [2.56]}, "band_gap_eV": {"HSE06": 2.05, "screened hybrid": 2.86, "r²SCAN+rVV10": 1.54, "rev-vdW-DF2": 1.14, "r²SCAN+rVV10 with spin–orbit coupling": 1.49, "G₀W₀ from r²SCAN, on HSE06's structure": 2.77}, "valence_band_from_the_vacuum_eV": {"HSE06": -7.11, "screened hybrid": -7.51, "r²SCAN+rVV10": -6.8, "rev-vdW-DF2": -6.59, "r²SCAN+rVV10 with spin–orbit coupling": -6.76}, "static_screening_length_in_r²SCAN+rVV10_Å": 122.3, "carriers_trapped_by_the_perfect_sheet": {"about": "In the same cells and methods, the sheet with no defect was searched for a pair of holes or of electrons that traps itself, from joined atoms and broken bonds, and in HSE06 for a single carrier, from a few distortions. A positive depth means that they are lower trapped than in the band, and a negative one that the state is metastable. No barrier to trapping was calculated, and none of this was checked against a measurement.", "states": [{"carriers": "two holes", "structure_in_HSE06": "Of the host's atoms, these have drawn together: S–S from 3.68 to 2.08 Å. Of the host's atoms, these have drawn apart: S–Zr from 2.56 to 3.67 Å (×2). The sheet bends by 0.3 Å across the cell.", "transition": "(+2/0)", "above_the_valence_band_eV": {"HSE06": -0.04, "screened hybrid": 0.24, "r²SCAN+rVV10": -0.44}}]}, "formation_energy_eV_per_formula_unit": {"HSE06": -5.29, "r²SCAN+rVV10": -5.19, "rev-vdW-DF2": -4.7}}, "formation_energy_when_neutral_eV": {"caution": "Some of these results are doubtful; see the notes after them.", "from diamond-structure Si and α-S": {"HSE06": 4.77, "r²SCAN+rVV10": 4.76, "rev-vdW-DF2": 3.99}, "on the two limits": "They are lower bounds, since a guest's own compounds with the host's elements may form first, which can raise them by several eV.", "Zr-rich, with Si from diamond-structure Si": {"HSE06": 2.12, "r²SCAN+rVV10": 2.16, "rev-vdW-DF2": 1.64}, "S-rich, with Si from diamond-structure Si": {"HSE06": 4.77, "r²SCAN+rVV10": 4.76, "rev-vdW-DF2": 3.99}, "notes_on_the_results": {"caution": ["The defect overlaps its images, so this value depends on the cell's size. In r²SCAN+rVV10 it moves by +0.21 eV from Γ to the zone's boundary. In r²SCAN+rVV10 and rev-vdW-DF2 a carrier spreads over the cell, unlike in HSE06. At the charge 0, r²SCAN+rVV10 has another shape or spin than HSE06, and rev-vdW-DF2 starts from that."]}}, "charge_with_the_Fermi_level_at_mid_gap": {"HSE06": "+2", "screened hybrid": "+2", "r²SCAN+rVV10": "+2", "rev-vdW-DF2": "+2 or +1"}, "charges_stable_within_the_gap": {"HSE06": [2, 1, 0, -2], "screened hybrid": [2, 1, 0, -1, -2]}, "charge_transition_levels": [{"transition": "(+2/+1)", "caution": "Some of these results are doubtful; see the notes after them.", "from_the_vacuum_eV": {"HSE06": -5.59, "screened hybrid": -5.59, "r²SCAN+rVV10": -5.76, "rev-vdW-DF2": -5.95, "r²SCAN+rVV10 with spin–orbit coupling": -5.76}, "above_the_valence_band_eV": {"HSE06": 1.52, "screened hybrid": 1.92, "r²SCAN+rVV10": 1.04, "rev-vdW-DF2": 0.65, "r²SCAN+rVV10 with spin–orbit coupling": 1.0}, "below_the_conduction_band_eV": {"HSE06": 0.54, "screened hybrid": 0.94, "r²SCAN+rVV10": 0.5, "rev-vdW-DF2": 0.49, "r²SCAN+rVV10 with spin–orbit coupling": 0.49}, "notes_on_the_results": {"caution": ["A carrier spreads over the cell, so this is a shallow, band-like level whose depth is mostly set by the cell's size, above all in the screened hybrid. In r²SCAN+rVV10 it moves by +0.04 eV from Γ to the zone's boundary."]}}, {"transition": "(+1/0)", "caution": "Some of these results are doubtful; see the notes after them.", "from_the_vacuum_eV": {"HSE06": -5.43, "screened hybrid": -5.53, "r²SCAN+rVV10": -5.44, "rev-vdW-DF2": -5.63, "r²SCAN+rVV10 with spin–orbit coupling": -5.44}, "above_the_valence_band_eV": {"HSE06": 1.68, "screened hybrid": 1.98, "r²SCAN+rVV10": 1.36, "rev-vdW-DF2": 0.96, "r²SCAN+rVV10 with spin–orbit coupling": 1.32}, "below_the_conduction_band_eV": {"HSE06": 0.38, "screened hybrid": 0.88, "r²SCAN+rVV10": 0.17, "rev-vdW-DF2": 0.17, "r²SCAN+rVV10 with spin–orbit coupling": 0.17}, "notes_on_the_results": {"caution": ["A carrier spreads over the cell at one of the two charges, so this value depends on the cell's size. In r²SCAN+rVV10 it moves by +0.06 eV from Γ to the zone's boundary. At the charge 0, r²SCAN+rVV10 has another shape or spin than HSE06, and rev-vdW-DF2 starts from that."]}}, {"transition": "(0/-1)", "caution": "Some of these results are doubtful; see the notes after them.", "from_the_vacuum_eV": {"HSE06": -5.15, "screened hybrid": -5.31, "r²SCAN+rVV10": -5.2, "rev-vdW-DF2": -4.9, "r²SCAN+rVV10 with spin–orbit coupling": -5.21}, "above_the_valence_band_eV": {"HSE06": 1.96, "screened hybrid": 2.2, "r²SCAN+rVV10": 1.6, "rev-vdW-DF2": 1.69, "r²SCAN+rVV10 with spin–orbit coupling": 1.55}, "below_the_conduction_band_eV": {"HSE06": 0.1, "screened hybrid": 0.66, "r²SCAN+rVV10": -0.06, "rev-vdW-DF2": -0.56, "r²SCAN+rVV10 with spin–orbit coupling": -0.06}, "notes_on_the_results": {"caution": ["The defect overlaps its images, so this value depends on the cell's size. In r²SCAN+rVV10 it moves by -0.23 eV from Γ to the zone's boundary. In r²SCAN+rVV10, rev-vdW-DF2 and r²SCAN+rVV10 with spin–orbit coupling a carrier spreads over the cell, unlike in HSE06. At the charge 0, r²SCAN+rVV10 has another shape or spin than HSE06, and rev-vdW-DF2 starts from that. In HSE06 the charge -1 is never the lowest (negative U)."]}}, {"transition": "(-1/-2)", "from_the_vacuum_eV": {"HSE06": -5.17, "screened hybrid": -5.2, "r²SCAN+rVV10": -5.19, "rev-vdW-DF2": -5.3, "r²SCAN+rVV10 with spin–orbit coupling": -5.19}, "above_the_valence_band_eV": {"HSE06": 1.94, "screened hybrid": 2.31, "r²SCAN+rVV10": 1.61, "rev-vdW-DF2": 1.29, "r²SCAN+rVV10 with spin–orbit coupling": 1.57}, "below_the_conduction_band_eV": {"HSE06": 0.11, "screened hybrid": 0.55, "r²SCAN+rVV10": -0.08, "rev-vdW-DF2": -0.16, "r²SCAN+rVV10 with spin–orbit coupling": -0.08}, "notes_on_the_results": {"caution": ["In HSE06 the charge -1 is never the lowest (negative U)."]}}, {"transition": "(0/-2)", "caution": "Some of these results are doubtful; see the notes after them.", "from_the_vacuum_eV": {"HSE06": -5.16, "screened hybrid": -5.25, "r²SCAN+rVV10": -5.2, "rev-vdW-DF2": -5.1, "r²SCAN+rVV10 with spin–orbit coupling": -5.2}, "above_the_valence_band_eV": {"HSE06": 1.95, "screened hybrid": 2.25, "r²SCAN+rVV10": 1.6, "rev-vdW-DF2": 1.49, "r²SCAN+rVV10 with spin–orbit coupling": 1.56}, "below_the_conduction_band_eV": {"HSE06": 0.11, "screened hybrid": 0.6, "r²SCAN+rVV10": -0.07, "rev-vdW-DF2": -0.36, "r²SCAN+rVV10 with spin–orbit coupling": -0.07}, "notes_on_the_results": {"caution": ["In r²SCAN+rVV10, rev-vdW-DF2 and r²SCAN+rVV10 with spin–orbit coupling a carrier spreads over the cell, unlike in HSE06. At the charge 0, r²SCAN+rVV10 has another shape or spin than HSE06, and rev-vdW-DF2 starts from that."]}}], "agreement_of_the_methods": "HSE06, r²SCAN+rVV10 and rev-vdW-DF2 agree on the sign of the formation energy from the elements, and span 0.78 eV, or 16% of the largest. HSE06, screened hybrid, r²SCAN+rVV10 and rev-vdW-DF2 agree on its charge at mid-gap, though a level lies close to there. From the vacuum, the 4 functionals' (+2/+1) levels span 0.36 eV, or 18% of HSE06's gap. From the vacuum, the 4 functionals' (+1/0) levels span 0.20 eV, or 10% of HSE06's gap. From the vacuum, the 4 functionals' (0/-1) levels span 0.41 eV, or 20% of HSE06's gap. From the vacuum, the 4 functionals' (-1/-2) levels span 0.13 eV, or 6% of HSE06's gap. From the vacuum, the 4 functionals' (0/-2) levels span 0.15 eV, or 7% of HSE06's gap.", "states": [{"charge": 2, "method": "HSE06", "net_spin_μB": 0, "structure": "One Si lies 0.62 Å beyond the sheet's outer plane of atoms, bridging two atoms, with 2 S at 2.30 Å and 1 Zr at 2.77 Å. A site of S is empty, and around it Zr–Zr is 4.03 (×2) and 4.08 Å, against 3.68 Å in the perfect sheet. The sheet bends by 0.5 Å across the cell.", "Bader_charges_e": ["Si +0.63"], "one_electron_levels_in_the_gap_eV": {"HSE06": ["0.98: filled, 38% on Si, 34% on Zr, 28% on S"], "r²SCAN+rVV10 with spin–orbit coupling": ["0.83 (×2): filled"]}, "charge_correction_eV": 1.81, "nearest_atoms": ["Si 0.00 -0.78 1.60", "S -1.62 -2.25 0.89", "S 1.62 -2.25 0.90", "Zr 0.01 -1.50 -1.08", "Zr 2.05 1.95 -0.57", "Zr -2.04 1.95 -0.59", "S 3.50 0.76 1.09", "S 1.80 3.79 1.14", "S -1.80 3.79 1.13", "S -3.50 0.76 1.06", "S 0.01 2.89 -1.74"]}, {"charge": 1, "method": "HSE06", "net_spin_μB": 1, "structure": "One Si lies 0.62 Å beyond the sheet's outer plane of atoms, bridging two atoms, with 2 S at 2.30 Å and 1 Zr at 2.76 Å. A site of S is empty, and around it Zr–Zr is 4.04 (×2) and 4.10 Å, against 3.68 Å in the perfect sheet. The sheet bends by 0.5 Å across the cell.", "Bader_charges_e": ["Si +0.61"], "electrons_spread_over_the_cell": 1, "one_electron_levels_in_the_gap_eV": {"HSE06": ["0.93: up, filled, 38% on Si, 34% on Zr, 28% on S", "0.93: down, filled, 38% on Si, 34% on Zr, 28% on S"], "r²SCAN+rVV10 with spin–orbit coupling": ["0.78 (×2): filled"]}, "charge_correction_eV": 0.49, "nearest_atoms": ["Si -0.68 0.39 1.64", "S -2.76 -0.28 0.93", "S -1.14 2.53 0.93", "Zr -1.29 0.74 -1.03", "Zr 0.68 -2.75 -0.52", "Zr 2.72 0.79 -0.53", "S -1.09 -3.43 1.13", "S 2.40 -3.47 1.18", "S 2.43 2.66 1.12", "S 4.21 -0.34 1.17", "S 2.51 -1.45 -1.68"], "next_states_found": [{"higher_by_eV": {"HSE06": 0.03}, "net_spin_μB": 1, "structure": "One Si lies 0.70 Å beyond the sheet's outer plane of atoms, bridging two atoms, with 2 S at 2.31 Å and 2 Zr at 3.10 Å. A site of S is empty, and around it Zr–Zr is 3.79 and 4.05 (×2) Å, against 3.68 Å in the perfect sheet. The sheet bends by 0.3 Å across the cell."}]}, {"charge": 0, "method": "HSE06", "net_spin_μB": 0, "structure": "One S lies 0.24 Å outwards and 1.08 Å sideways from a site of S, with 1 Si at 2.20 Å and 2 Zr at 2.57 and 2.68 Å. From it, that site's other neighbours are 1 Zr at 3.88 Å. One Si lies 0.16 Å outwards and 0.41 Å sideways from a site of S, with 1 S at 2.20 Å and 3 Zr at 2.61, 2.71 and 2.85 Å. Those two sites are 3.68 Å apart, in one plane of atoms. The sheet bends by 0.3 Å across the cell.", "Bader_charges_e": ["S -1.24", "Si -0.20"], "one_electron_levels_in_the_gap_eV": {"HSE06": ["0.75: filled, 36% on Si, 36% on Zr, 28% on S", "0.96: filled, 36% on Si, 35% on Zr, 29% on S"], "r²SCAN+rVV10 with spin–orbit coupling": ["0.74 (×2): filled"]}, "nearest_atoms": ["S -0.52 0.97 1.46", "Si 0.52 -0.97 1.41", "Zr 0.64 -3.25 0.14", "Zr -1.17 -0.38 -0.62", "Zr 0.77 2.77 -0.05", "Zr 2.58 -0.30 -0.45", "Zr -3.28 3.00 -0.36", "S 2.65 1.70 1.23", "S -3.02 -1.28 1.09", "S -1.15 3.87 -1.38", "S 0.75 0.89 -1.79", "S 0.66 4.86 1.43", "S -3.07 4.85 1.37", "S 2.53 -4.41 1.49", "S -1.28 -4.42 1.45", "S -4.81 1.81 1.21", "S 2.49 -2.53 -1.52", "S 4.35 -1.26 1.22", "S -1.11 -2.62 -1.63", "S -3.09 0.87 -1.74"], "next_states_found": [{"higher_by_eV": {"HSE06": 0.15}, "net_spin_μB": 2, "structure": "One Si lies 0.64 Å beyond the sheet's outer plane of atoms, bridging two atoms, with 2 S at 2.30 Å and 1 Zr at 2.75 Å. A site of S is empty, and around it Zr–Zr is 4.03 (×2) and 4.10 Å, against 3.68 Å in the perfect sheet. The sheet bends by 0.4 Å across the cell."}, {"higher_by_eV": {"HSE06": 0.16}, "net_spin_μB": 0, "structure": "One Si lies 0.64 Å beyond the sheet's outer plane of atoms, bridging two atoms, with 2 S at 2.30 Å and 1 Zr at 2.75 Å. A site of S is empty, and around it Zr–Zr is 4.05 (×2) and 4.11 Å, against 3.68 Å in the perfect sheet. The sheet bends by 0.4 Å across the cell."}]}, {"charge": -1, "method": "HSE06", "net_spin_μB": 1, "structure": "One Si lies 0.22 Å outwards and 0.05 Å sideways from a site of S, with 3 Zr at 2.56 and 2.71 (×2) Å.", "largest_moments_μB": ["Si 0.50", "Zr 0.19", "Zr 0.05", "Zr 0.05"], "Bader_charges_e": ["Si -0.82"], "one_electron_levels_in_the_gap_eV": {"HSE06": ["0.57: up, filled, 42% on Si, 35% on S, 23% on Zr", "0.73: up, filled, 39% on Si, 31% on S, 29% on Zr", "0.76: up, filled, 36% on Si, 32% on S, 32% on Zr", "0.91 (×2): down, filled, 38% on Si, 33% on Zr, 30% on S", "1.88: down, empty, 46% on Zr, 29% on S, 25% on Si"], "r²SCAN+rVV10 with spin–orbit coupling": ["0.41: filled", "0.63: filled", "0.66: filled", "0.77 (×2): filled", "1.33: empty"]}, "charge_correction_eV": 0.43, "nearest_atoms": ["Si 0.00 0.00 1.64", "Zr 0.00 -2.08 0.15", "Zr -1.82 0.98 -0.10", "Zr 1.82 0.98 -0.11", "S -1.84 -1.17 -1.41", "S 1.83 -1.17 -1.41", "S 1.82 3.10 1.39", "S -1.83 3.10 1.39", "S 0.00 2.11 -1.53", "S 1.90 -3.23 1.51", "S -1.90 -3.23 1.51", "S 3.71 -0.02 1.40", "S -3.71 -0.02 1.40"]}, {"charge": -2, "method": "HSE06", "net_spin_μB": 0, "structure": "One Si lies 0.24 Å outwards from a site of S, with 3 Zr at 2.56 Å.", "Bader_charges_e": ["Si -1.06"], "one_electron_levels_in_the_gap_eV": {"HSE06": ["0.91: filled, 37% on Si, 36% on Zr, 27% on S", "0.95 (×2): filled, 39% on Si, 36% on Zr, 26% on S"], "r²SCAN+rVV10 with spin–orbit coupling": ["0.74 (×2): filled", "0.81 (×4): filled"]}, "charge_correction_eV": 1.77, "nearest_atoms": ["Si 0.00 0.00 1.77", "Zr -1.75 1.01 0.20", "Zr 0.00 -2.02 0.19", "Zr 1.75 1.01 0.19", "S 0.00 2.15 -1.31", "S -1.86 -1.07 -1.32", "S 1.85 -1.07 -1.32", "S -1.87 3.26 1.54", "S 1.87 3.26 1.54", "S 1.89 -3.25 1.53", "S -1.89 -3.25 1.54", "S 3.76 -0.01 1.53", "S -3.76 -0.01 1.54"]}], "lowest_neutral_shapes_of_the_search": [{"method": "r²SCAN+rVV10, roughly, in the small cell", "above_the_lowest_eV": 0.0, "net_spin_μB": 0, "structure": "One S lies 0.25 Å outwards and 1.08 Å sideways from a site of S, with 1 Si at 2.21 Å and 2 Zr at 2.57 and 2.71 Å. From it, that site's other neighbours are 1 Zr at 3.83 Å. One Si lies 0.19 Å outwards and 0.40 Å sideways from a site of S, with 1 S at 2.21 Å and 3 Zr at 2.68, 2.73 and 2.84 Å. Those two sites are 3.68 Å apart, in one plane of atoms. The sheet bends by 0.2 Å across the cell."}, {"method": "r²SCAN+rVV10, roughly, in the small cell", "above_the_lowest_eV": 0.13, "net_spin_μB": 0, "structure": "One Si lies 0.70 Å beyond the sheet's outer plane of atoms, bridging two atoms, with 2 S at 2.28 and 2.30 Å and 1 Zr at 2.76 Å. A site of S is empty, and around it Zr–Zr is 4.09, 4.11 and 4.13 Å, against 3.68 Å in the perfect sheet. The sheet bends by 0.1 Å across the cell."}, {"method": "r²SCAN+rVV10, roughly, in the small cell", "above_the_lowest_eV": 0.14, "net_spin_μB": 0, "structure": "One Si lies 0.38 Å outwards and 1.32 Å sideways from a site of S, with 1 S at 2.21 Å and 3 Zr at 2.70, 2.74 and 3.38 Å. From it, that site's other neighbours are 1 Zr at 4.12 Å."}, {"method": "r²SCAN+rVV10, roughly, in the small cell", "above_the_lowest_eV": 0.34, "net_spin_μB": 2, "structure": "One Si lies 0.48 Å outwards and 1.20 Å sideways from a site of S, with 1 S at 2.26 Å and 2 Zr at 2.81 and 2.89 Å. From it, that site's other neighbours are 1 Zr at 4.05 Å. The sheet bends by 0.1 Å across the cell."}], "run_times": ["r²SCAN+rVV10 single point in our DFT code (36 atoms): 11 s on 4 vCPUs (AMD EPYC).", "r²SCAN+rVV10 rough relaxations of the search, up to eight in turn, in our DFT code, 19 runs (36 atoms): 25 to 691 s each on 4 vCPUs (AMD EPYC 9755).", "relaxations with a learned potential, and not DFT (36 atoms): 2 s on one shared H100.", "relaxations with the learned potential PET-MAD, and not DFT (36 atoms): 77 s on 16 vCPUs (AMD EPYC).", "r²SCAN+rVV10 single point in our DFT code, 7 runs (108 atoms): 29 to 179 s each on 16 vCPUs (AMD EPYC, AMD EPYC 9755, Intel Xeon 6975P-C, Intel Xeon Platinum 8375C).", "r²SCAN+rVV10 relaxation in our DFT code, 15 runs (108 atoms): 108 to 530 s each on 16 vCPUs (AMD EPYC 9755, Intel Xeon 6975P-C, Intel Xeon Platinum 8488C).", "HSE06 single point in our DFT code (108 atoms): 15 s on one H200.", "HSE06 relaxation in our DFT code, 13 runs (108 atoms): 12 to 37 s each on one H100.", "HSE06 search for a lower electronic state in our DFT code, 6 runs (108 atoms): 34 to 43 s each on one H100.", "r²SCAN+rVV10 search for a lower electronic state in our DFT code, 7 runs (108 atoms): 283 to 705 s each on 16 vCPUs (AMD EPYC 9755, Intel Xeon 6975P-C, Intel Xeon Platinum 8488C).", "screened hybrid single point in our DFT code (108 atoms): 24 s on one H100.", "screened hybrid single point with a search for a lower electronic state in our DFT code, 5 runs (108 atoms): 39 to 103 s each on one H100.", "rev-vdW-DF2 single point in our DFT code (108 atoms): 21 s on 16 vCPUs (AMD EPYC).", "rev-vdW-DF2 relaxation with a search for a lower electronic state in our DFT code, 5 runs (108 atoms): 92 to 567 s each on 16 vCPUs (AMD EPYC 9755, Intel Xeon 6975P-C, Intel Xeon Platinum 8259CL).", "r²SCAN+rVV10 spin–orbit single point in our DFT code (108 atoms): 16 s on one H200.", "r²SCAN+rVV10 spin–orbit single point with a search for a lower electronic state in our DFT code, 5 runs (108 atoms): 16 to 32 s each on one H100."]}